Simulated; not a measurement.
{"formula": "Y3Ga5O12", "space_group": "Ia-3d", "property": "an insulator's band gap by Slater's half-occupation idea, a semilocal stand-in for GW", "method": {"name": "the DFT-1/2 method, starting from the crystal as relaxed in r²SCAN", "program": "VASP 6.6.1; Quantum ESPRESSO 7.5 for the free atoms' tabulated potentials", "run_in": "PBEsol-1/2", "in_general": "Ferreira, Marques and Teles's method (2008) adds to PBEsol the change in an atom's potential on losing half an electron, cut off to give the widest gap. It is self-consistent, without spin–orbit coupling. Against Tran and Blaha's measured gaps (2017), ours average 0.3 eV too wide for 32 semiconductors (at worst 1.0), and too narrow for five wide-gap oxides (0.5), seven wide-gap halides (1.0), and copper(I) oxide and halides (0.9). Quantum ESPRESSO's atomic code gives that change in the potential, and VASP the levels. Our own scripts trim the change, add it to the PAW data, choose the shells and radii, and find the band edges.", "caveats": ["Its base functional and its rule for d shells were kept here partly because the alternatives overshot measured gaps further, and this crystal may have been among those compared."]}, "values": {"band_gap_in_PBEsol-1/2_in_eV": 5.78, "excess_of_the_least_direct_gap_over_the_band_gap_in_PBEsol-1/2_in_eV": 0}, "structure": {"cell": {"a": 12.282}, "sites": [["Y", "24c", 0.125, 0, 0.25], ["Ga", "16a", 0, 0, 0], ["Ga", "24d", 0.375, 0, 0.25], ["O", "96h", 0.0276, 0.0552, 0.6499]], "relaxed_in": "r²SCAN", "starting_structure": "a measured one from the Crystallography Open Database"}, "notes_on_the_results": {"notes": ["Band gap in PBEsol-1/2, by VASP, on the structure that r²SCAN gave: 5.78 eV, direct, at Γ.", "In plain PBEsol, the valence top's projection on the atoms' orbitals is 92% O p. Half an electron was taken from O 2p.", "The radius was scanned on a coarser k-mesh, where plain PBEsol gives a gap of 3.54 eV. With O 2p's potential cut off at 1.24, 1.45 and 1.70 Å, the gap is 5.60, 5.78 and 5.41 eV, so 1.41 Å was taken, at the peak of a curve through those.", "With the correction, the projection is 91% O p at the valence top, and 53% Ga s and 29% O s at the conduction bottom.", "Band gap in r²SCAN itself, by our DFT code in the ground state: 4.27 eV, direct, at Γ."]}, "run_times": {"this_calculation": ["VASP, PBEsol-1/2 ground state and band-edge search, with the coarser runs that choose the correction (80 atoms, 3×3×3 k-mesh): 1.7 h on 60 vCPUs (AMD EPYC)."]}}